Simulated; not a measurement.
{"formula": "LiLa4CoO8", "space_group": "Cmmm", "property": "magnetic ground state among collinear orders", "method": {"name": "r²SCAN+U (U = 2.3 eV on Co)", "program": "dft", "known_error": "On oxides and halides with a U in our tests, it told rightly whether a magnet has a net moment or is an antiferromagnet in 158 of 184, missed measured ordered moments by 0.3 μB on average, and gave an order to 10 of 11 that really have none. Its competing phases and elements may have used one too. Put on one zero, their energies agreed within 0.13 meV per atom in nine of ten, but about one magnetic run in fifty ended in another state."}, "notes": ["The moments are spins alone, and a site's is that within a sphere whose radius is about 0.4 of its atom's shortest bond.", "A label such as O2 counts that element's sites, in the structure's order.", "In our tests on oxides, the gap in r²SCAN with a U missed measured ones by 0.5 eV on average, and was about as often too wide as too narrow."], "caution": "Some of these results are doubtful; see the notes after them.", "structure": {"cell": {"a": 5.301, "b": 12.978, "c": 5.304}, "sites": [["Li", "2a", 0, 0, 0], ["La", "4i", 0, 0.3619, 0], ["La", "4j", 0, 0.1373, 0.5], ["Co", "2c", 0.5, 0, 0.5], ["O", "4i", 0, 0.1804, 0], ["O", "4j", 0, 0.3212, 0.5], ["O", "8o", 0.2546, 0, 0.2556]], "relaxed_in": "r²SCAN+U (U = 2.3 eV on Co)", "starting_structure": "a calculated one from the Materials Project"}, "values": {"magnetic_order": "antiferromagnetic", "kind_of_order_is_decided_in_this_method": true, "net_moment_μB_per_formula_unit": 0.0, "site_moments_μB": {"Co": [1.7, -1.7], "O2": [0.06, -0.06]}, "list_of_orders": [{"order": "the ground state's order (spins opposed in all of the Co–Co pairs at 5.30 Å and half at 7.01 Å)", "energy_meV_per_magnetic_atom": -6.1}, {"order": "spins opposed in half of the Co–Co pairs at 5.30 Å and all at 7.01 Å", "energy_meV_per_magnetic_atom": -4.7}, {"order": "spins opposed in half of the Co–Co pairs at 5.30 Å and half at 7.01 Å", "energy_meV_per_magnetic_atom": -3.6}, {"order": "spins opposed in none of the Co–Co pairs at 5.30 Å and all at 7.01 Å", "energy_meV_per_magnetic_atom": -2.3}, {"order": "parallel spins", "energy_meV_per_magnetic_atom": 0}]}, "ground_state": {"method": "r²SCAN+U", "program": "dft", "energy_above_hull_meV_per_atom": 0}, "notes_on_the_results": {"notes": ["By their coarse meshes of k-points, the list's energies can be several meV off.", "Spins are opposed in all of the Co–Co pairs at 5.30 Å and in half at 7.01 Å. The spins form alternating (111) layers, 3.6 Å apart.", "This is the lowest state found from 11 collinear starts. The list's distances and energies, per Co, are from rougher runs with fewer k-points, on the structure relaxed from parallel spins. With the full k-points, and relaxed only where that promised a gain, this state lies 6.1 meV per Co below parallel spins. Relaxing this order promised next to no gain, so its structure is the one to which the parallel start relaxed. The list leaves out further states, from −2.2 up.", "The electrons with a U may settle in several states, and this is the lowest that a search found in this cell."]}}